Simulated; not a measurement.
{"fragment": "Zr(cyclo[CCHCHCHCH])(N(CH3)2)3", "formula": "ZrC11H22N3", "face": "ZrSi₂(021)", "about": "Part of a network of reactions for the thermal atomic layer deposition of ZrSi2 on itself. The slab was cut from the crystal at rev-vdW-DF2's lattice (a = 3.698, b = 14.789, c = 3.674 Å), and is 8.9 Å thick, with its lowest 56% of atoms held and Si outermost. In rev-vdW-DF2 it had the lowest surface energy, by only 2.8%, of 36 endings of 9 low-index faces that aren't polar, each in its smallest cell, at chemical potentials midway between those of the film's equilibria with its two neighbouring solids. In rev-vdW-DF2's tests of this slab with Cl, CO and an adatom, a finer k-mesh than the energies' moved an energy of adsorption by up to 0.02 eV (1.3%), a wider cell (where the site was the same) by 0.03 eV (2.3%), and more held layers by 0.10 eV (7.1%), where the percentages are of those energies' mean size. By rev-vdW-DF2's static energies this ending would take up more Si even at the film's Si-poor limit, so a lone fragment here binds to a face that would probably be partly covered.", "method": "Plane-wave PAW DFT. rev-vdW-DF2 made the structures and vibrations, from starts that learned potentials proposed, and r²SCAN+rVV10, optB88-vdW and RPBE are single points on those structures. optB88-vdW is close kin to rev-vdW-DF2, so their agreement shows little, and RPBE has no dispersion, so it binds large fragments too weakly. A star marks what is adsorbed. Each fragment is alone in its cell on a clean face, where a film that grows is crowded and rough. Energies are electronic, with no zero-point energy unless they say so. The slab is Zr30Si60, with its lowest 50 atoms held, in a cell of 1.53 nm² by 27.5 Å, with a dipole correction. Its k-mesh is 2×2 shifted for structures and 2×2 shifted for energies, which are extrapolated from a Gaussian smearing of 0.2 eV. Each energy had a search for lower electronic states. rev-vdW-DF2's also tested for a magnet, and the other methods have spin only where it found one. Free molecules and solids were relaxed in rev-vdW-DF2 too, in cells and meshes of their own, and each method has one cutoff for them and the slab. Atoms count as bonded within 1.22 times the sum of their covalent radii plus 0.1 Å, and hollows of different stacking aren't told apart. Wavenumbers are with the slab held still, so by the reduced mass the stretch of a bond to one of its atoms is too low, by up to about half where that atom is much the lighter.", "search": "The learned potential PET-MAD relaxed 112 starts, which were made by docking it at random sites. It then tried 96 changes to the lowest. Another learned potential relaxed 144 more starts. DFT relaxed 4 of the proposed structures.", "known_errors": ["Against 9 binding energies of H, O and small molecules on Ru, Rh and Ir, derived from measurements, the mean absolute error was 0.33 eV (29% of the mean size) in rev-vdW-DF2, 0.49 (43%) in r²SCAN+rVV10, 0.33 (29%) in optB88-vdW and 0.29 (25%) in RPBE. In rev-vdW-DF2, all of them were too strong. RPBE's error is mostly that of NH₃ and two alkanes, which it binds too weakly or not at all. In rev-vdW-DF2, 7 differences between them of over 0.2 eV (0.61 on average) were 25% off, and 100% had the right sign. So rev-vdW-DF2 missed our pass mark (0.2 eV and 25%, with differences under 50% off and 85% right in sign). Trends between faces are barely tested. No measured case had a halogen, a precursor or a large ligand, or was on Mo or a compound.", "In all 26 whole reactions that were checked against tabulated enthalpies (of metal halides, carbonyls and RuO₄), all four methods put the way from the gaseous precursor to the film too far uphill, by a mean 1.6 to 1.9 eV a molecule (47% to 57% of the mean size). Their spread doesn't show this error, and how it's shared among the steps is unknown.", "A random 75 early fragments were searched again, about three times as hard and from another seed. In rev-vdW-DF2 that found a state over 0.1 eV lower (3% of a mean formation energy) in 6 of them, by at most 0.8 eV. The larger ones among them had had about 50 to 65 starts on PET-MAD, where later ones have 112."], "first_starts_that_became_something_else_on_PET-MAD": {"Zr(cyclo[CCHCHCHCH])(N(CH3)2)2* + N(CH3)2*": 8, "Zr(N(CH3)2)3* + cyclo[CCHCHCHCH]*": 3, "Zr(cyclo[CCHCCHCH])(N(CH3)2)3* + H*": 1, "Zr(cyclo[C(N(CH3)2)CHCHCHCH])(N(CH3)2)2*": 1}, "formation_energy_eV": {"reaction": "Zr(solid) + 11 CH4(g) + 3 NH3(g) → Zr(cyclo[CCHCHCHCH])(N(CH3)2)3* + 15.5 H2(g)", "rev-vdW-DF2": 7.19, "r²SCAN+rVV10": 8.27, "optB88-vdW": 6.84, "RPBE": 11.93, "range": "5.09 eV, 59% of their mean size (1.43 eV without RPBE)", "signs": "agree"}, "in_rev-vdW-DF2": {"bonded": "Zr to 2 Si and 1 Zr; N to 1 Si (×2); C to 1 Si and 1 Zr", "bonds_to_the_slab_Å": {"Zr1–Si(s)": [2.97, 2.97], "Zr1–Zr(s)": [3.35], "N6–Si(s)": [1.91], "N15–Si(s)": [1.91], "C29–Si(s)": [1.95], "C29–Zr(s)": [2.64]}, "own_bonds_Å": {"Zr1–N6": 2.35, "C2–N6": 1.48, "N6–C7": 1.48, "Zr1–N15": 2.35, "C11–N15": 1.48, "N15–C16": 1.48, "Zr1–N24": 2.12, "C20–N24": 1.45, "N24–C25": 1.46, "Zr1–C29": 2.72, "Zr1–C30": 2.62, "C29–C30": 1.44, "Zr1–C32": 2.5, "C30–C32": 1.4, "Zr1–C34": 2.5, "C32–C34": 1.44, "Zr1–C36": 2.62, "C29–C36": 1.44, "C34–C36": 1.4}, "bader_charge_e": -1.15, "bader_charges_e": {"Zr1": 2.02, "C2": 0.29, "N6": -1.37, "C7": 0.29, "C11": 0.29, "N15": -1.37, "C16": 0.29, "C20": 0.35, "N24": -1.11, "C25": 0.33, "C29": -0.82, "C30": -0.14, "C32": -0.16, "C34": -0.16, "C36": -0.14}, "work_function_eV": {"clean": 4.93, "with_it": 3.46}, "d_band_centre_of_the_bonded_atoms_when_clean_eV": 1.31, "largest_move_of_a_slab_atom_Å": 0.18, "poses_and_their_eV_above_it_on_the_structures_mesh": [["Zr to 2 Si and 1 Zr; N to 1 Si (×2); C to 1 Si and 1 Zr", 0.0], ["Zr to 2 Si and 1 Zr; N to 1 Si (×2); C to 1 Si and 1 Zr", 0.05], ["Zr to 2 Si and 1 Zr; N to 1 Si (×2); C to 1 Si", 0.1]], "structure_Å": "Zr1 0.00 0.00 2.22; C2 2.54 -1.92 2.65; H3 1.93 -2.70 2.18; H4 3.60 -2.19 2.51; H5 2.31 -1.88 3.73; N6 2.27 -0.60 2.04; C7 3.35 0.31 2.47; H8 3.45 0.30 3.57; H9 4.31 -0.02 2.03; H10 3.17 1.34 2.12; C11 -2.19 2.30 2.65; H12 -2.90 1.61 2.18; H13 -2.58 3.33 2.52; H14 -2.13 2.08 3.73; N15 -0.85 2.19 2.04; C16 -0.07 3.36 2.48; H17 -0.51 4.28 2.03; H18 -0.09 3.46 3.57; H19 0.97 3.30 2.13; C20 -0.08 -0.10 5.54; H21 -0.55 0.70 6.15; H22 -0.81 -0.91 5.44; H23 0.77 -0.49 6.14; N24 0.38 0.42 4.27; C25 1.33 1.48 4.57; H26 2.18 1.10 5.16; H27 0.85 2.29 5.17; H28 1.74 1.95 3.66; C29 -1.63 -1.83 1.05; C30 -0.70 -2.51 1.91; H31 0.01 -3.26 1.57; C32 -0.91 -2.10 3.24; H33 -0.36 -2.47 4.10; C34 -1.98 -1.14 3.24; H35 -2.40 -0.64 4.11; C36 -2.41 -0.98 1.92; H37 -3.24 -0.37 1.57; Zr(s) -0.55 -0.61 -1.02; Si(s) -0.85 1.95 0.15; Si(s) 2.03 -0.62 0.15; Si(s) -2.37 -2.65 -0.56"}, "doubts": ["Some of these results are doubtful; see the notes after them."], "notes_on_the_results": {"doubts": ["In DFT 1 of its 4 starts didn't stay whole, and the lowest of those became Zr(cyclo[CCHCHCHCH])(N(CH3)2)2* + N(CH3)2*, so this minimum may be a high and short-lived one, whose energy is no guide to how strongly the face binds it."]}, "run_times": ["a search for a fragment's poses with the learned potential PET-MAD (127 atoms): 1,646 s on 16 vCPUs (AMD EPYC).", "relaxations with a learned potential, and not DFT (127 atoms): 15 s on one shared H100.", "rev-vdW-DF2 relaxation of a slab, 5 runs (90 to 127 atoms): 52 to 495 s each on 16 vCPUs (AMD EPYC, Intel Xeon).", "rev-vdW-DF2 single point on a slab, with a search for lower electronic states, 3 runs (90 to 127 atoms): 38 to 531 s each on 16 vCPUs (AMD EPYC, Intel Xeon).", "r²SCAN+rVV10 single point on a slab, with a search for lower electronic states, 2 runs (90 to 127 atoms): 129 to 365 s each on 16 vCPUs (AMD EPYC, Intel Xeon).", "optB88-vdW single point on a slab, with a search for lower electronic states, 2 runs (90 to 127 atoms): 42 to 62 s each on 16 vCPUs (Intel Xeon).", "RPBE single point on a slab, with a search for lower electronic states, 2 runs (90 to 127 atoms): 38 to 39 s each on 16 vCPUs (AMD EPYC).", "rev-vdW-DF2 force constants of an adsorbate by finite differences in the DFT code, 7 runs (127 atoms): 645 to 2,054 s each on 16 vCPUs (AMD EPYC, Intel Xeon)."]}